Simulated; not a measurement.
{"formula": "Ca2MgBiSb", "space_group": "Cmc2_1", "property": "Seebeck coefficient against doping and temperature", "of": {"carriers": "electrons"}, "method": {"name": "Boltzmann equation at a constant relaxation time, on r²SCAN's bands with spin–orbit coupling and without rVV10", "program": "The DFT code and BoltzTraP2 26.3.1", "known_error": "In our tests on 18 doped crystals with gaps under 1 eV in r²SCAN, it missed 76 measured coefficients by 24 μV/K in the median, and nine in ten by under 100. Our checks add no k-points between the lines that a note describes, so a value can occasionally be off by several times what they show, above all where many bands cross near an edge, as in a supercell."}, "notes": ["Each mass is that of one parabolic band with as many electrons and the same conductivity or Seebeck coefficient. Those are of the electrons alone, and count the undoped crystal's own among them.", "The values without an axis are for grains of all orientations side by side.", "While one sign of carrier conducts, the coefficient depends on how the relaxation time changes with energy, and not on its length. The second set of values has scattering in proportion to the density of states, which in doped crystals missed measurements by more, nearly always falling short, and sometimes had the wrong sign.", "The highest power factor is sought among the dopings of 10¹⁷ to 10²¹ per cm³ that give the coefficient the carriers' own sign, and leave the Fermi level within 0.5 eV of the gap.", "Doping only moves the Fermi level in the static crystal's bands, which is crude at 10²¹ per cm³. Phonon drag and polarons are left out, and whether the crystal can be so doped or so heated isn't calculated.", "The remaining notes are on the crystal's structure and ground state.", "The ground state's two gaps alone don't show whether spin–orbit coupling has inverted the bands.", "Without spin–orbit coupling, the gap in r²SCAN+rVV10 of a compound of Pb, Bi or Po can be far wider than the real one, as it is in PbTe and Bi₂Te₃.", "With spin–orbit coupling a gap in r²SCAN+rVV10 is usually too narrow, unless the bands are inverted, so it needn't be nearer the real one than the gap without."], "caution": "Some of these results are doubtful; see the notes after them.", "values": {"net_doping_per_cm3": [1e+18, 1e+19, 1e+20, 1e+21], "seebeck_coefficient_microvolt_per_K": {"300 K": [-390, -203, -63, null], "600 K": [-116, -270, -116, null], "900 K": [-38, -183, -158, null]}, "seebeck_coefficient_with_scattering_by_density_of_states_microvolt_per_K": {"300 K": [-340, -161, -37, null], "600 K": [29, -204, -74, null], "900 K": [38, -82, -102, null]}, "seebeck_coefficient_by_axis_microvolt_per_K": {"a": {"300 K": [-391, -202, -62, null], "600 K": [-319, -281, -115, null], "900 K": [-222, -271, -157, null]}, "b": {"300 K": [-389, -205, -66, null], "600 K": [54, -254, -121, null], "900 K": [116, -66, -162, null]}, "c": {"300 K": [-381, -204, -64, null], "600 K": [157, -225, -118, null], "900 K": [156, 1, -161, null]}}, "conductivity_over_relaxation_time_1e18_per_ohm_m_s": {"300 K": [0.088, 0.86, 7.9, null], "600 K": [0.25, 0.85, 7.6, null], "900 K": [0.96, 1.2, 7.2, null]}, "conductivity_over_relaxation_time_by_axis_1e18_per_ohm_m_s": {"a": {"300 K": [0.2, 1.9, 18, null], "600 K": [0.41, 1.9, 17, null], "900 K": [1.4, 2.3, 16, null]}, "b": {"300 K": [0.031, 0.3, 2.9, null], "600 K": [0.13, 0.31, 2.8, null], "900 K": [0.57, 0.56, 2.7, null]}, "c": {"300 K": [0.036, 0.35, 3.3, null], "600 K": [0.22, 0.37, 3.1, null], "900 K": [0.89, 0.76, 3.0, null]}}, "undoped_seebeck_coefficient_microvolt_per_K": {"300 K": 66, "600 K": 1, "900 K": -15}, "undoped_seebeck_coefficient_with_scattering_by_density_of_states_microvolt_per_K": {"300 K": 280, "600 K": 113, "900 K": 51}, "undoped_seebeck_coefficient_by_axis_microvolt_per_K": {"a": {"300 K": -396, "600 K": -263, "900 K": -208}, "b": {"300 K": 282, "600 K": 163, "900 K": 135}, "c": {"300 K": 406, "600 K": 231, "900 K": 169}}, "undoped_conductivity_over_relaxation_time_1e18_per_ohm_m_s": {"300 K": 0.0084, "600 K": 0.24, "900 K": 0.95}, "undoped_conductivity_over_relaxation_time_by_axis_1e18_per_ohm_m_s": {"a": {"300 K": 0.01, "600 K": 0.32, "900 K": 1.3}, "b": {"300 K": 0.0051, "600 K": 0.15, "900 K": 0.59}, "c": {"300 K": 0.01, "600 K": 0.27, "900 K": 0.93}}, "undoped_carriers_of_each_sign_per_cm3": {"300 K": 4e+16, "600 K": 1.4e+18, "900 K": 6.1e+18}, "fermi_level_above_the_conduction_band_bottom_eV": {"300 K": [-0.05, 0.02, 0.16, null], "600 K": [-0.13, -0.03, 0.14, null], "900 K": [-0.14, -0.09, 0.12, null]}, "conductivity_mass_in_electron_masses": {"300 K": [0.32, 0.33, 0.36, null], "600 K": [0.34, 0.34, 0.37, null], "900 K": [0.37, 0.37, 0.39, null]}, "seebeck_mass_in_electron_masses": {"300 K": [0.46, 0.46, 0.46, null], "600 K": [0.46, 0.46, 0.47, null], "900 K": [0.47, 0.47, 0.48, null]}, "highest_power_factor_over_relaxation_time_1e10_W_per_m_K2_s": {"300 K": 4.0, "600 K": 10, "900 K": 18}, "doping_at_that_power_factor_per_cm3": {"300 K": 3e+19, "600 K": 7e+19, "900 K": 2e+20}, "seebeck_coefficient_at_that_power_factor_microvolt_per_K": {"300 K": -136, "600 K": -138, "900 K": -130}, "gap_of_these_bands_eV": 0.25}, "structure": {"cell": {"a": 4.685, "b": 17.576, "c": 7.301}, "sites": [["Ca", "4a", 0, 0.0218, 0], ["Ca", "4a", 0, 0.1953, 0.3023], ["Mg", "4a", 0, 0.4012, 0.1681], ["Bi", "4a", 0, 0.1784, 0.777], ["Sb", "4a", 0, 0.4356, 0.7814]], "relaxed_in": "r²SCAN+rVV10", "starting_structure": "a calculated one from the Open Quantum Materials Database"}, "ground_state": {"method": "r²SCAN+rVV10", "program": "dft", "energy_above_hull_meV_per_atom": 0, "magnetic_order": "none"}, "notes_on_the_results": {"notes": ["The undoped crystal's own electrons and holes change the coefficient by 10 μV/K or more up to 10¹⁹ per cm³ at 600 K and up to 10¹⁹ at 900 K, and the second set's often at heavier doping and lower temperature too. Those values hang on the gap, and on giving electrons and holes the same relaxation time. r²SCAN usually makes a gap too narrow. HSE06 gives these bands a gap of 0.35 eV.", "The bands have a gap of 0.25 eV, against a gap of 0.56 eV without spin–orbit coupling.", "Within 0.3 eV of their bottom, the conduction bands have minima at the zone-boundary point k = (0, 1, 0) (one valley). Here k is in the reciprocal axes of the conventional cell. Valleys with a barrier of under 15 meV between them count as one. Where two bands cross, the interpolation can make the crossing look like a valley.", "The sums count the calculated bands' states within 1.2 eV of the band edges, with BoltzTraP2's limit on the Fermi function's argument (fd._FD_XMAX) set to 60. For the second set, our script finds the mean squared velocity at each energy in bins of 0.005 meV, on up to eight randomly shifted k-meshes.", "BoltzTraP2 interpolated the bands from 386 k-points that symmetry leaves distinct, and misses further points near the edges by about 1 meV. The crystal's lattice planes lie up to 8.8 Å apart, so each k-point near a band edge was put on a line of 16 across the zone, at right angles to those planes. As a check, the sums were repeated with lines of half as many, and with a Fourier series that is smoother from one line to the next, and on a coarser mesh of the interpolated bands, each time with other random shifts. That changes the given tables of Seebeck coefficients and conductivities by 1% or less, with a coefficient's size taken as at least 86 μV/K and at most 500.", "The undoped values hang on the gap, and the coefficient above all on the assumption that electrons and holes have the same relaxation time. At 900 K the two sets disagree even in its sign, so the bands alone don't settle it. At 300 K they hold only for a perfect crystal, since a real one's defects can outnumber so few carriers.", "A null Seebeck coefficient at one doping is where the Fermi level would lie over 0.5 eV beyond the gap, which wasn't calculated."]}, "run_times": {"this_property": ["r²SCAN single point, 2 runs (10 atoms): 13 s (36 k-points) and 30 s (160 k-points) on 4 vCPUs (AMD EPYC).", "r²SCAN single point with band energies (10 atoms, 120 k-points, bands at 102 k-points): 26 s on 16 vCPUs (AMD EPYC).", "r²SCAN single point with band energies, 4 runs (10 atoms, 120 k-points): from 22 s (bands at 14 k-points) to 30 s (bands at 23 k-points) on 4 vCPUs (AMD EPYC), summing to 1.7 min.", "r²SCAN+SOC single point with band energies, 4 runs (10 atoms, 60 k-points): from 24 s (bands at 37 k-points) to 2.1 min (bands at 60 k-points) on 16 vCPUs, summing to 3.5 min.", "r²SCAN+SOC single point with band energies (10 atoms, 60 k-points, bands at 250 k-points): 5.5 min on 16 vCPUs (Intel Xeon).", "BoltzTraP2, band interpolation and Boltzmann transport, 4 runs (10 atoms, 14 bands): from 21 s to 51 s (both of those: 386 irreducible k-points) on 4 vCPUs (AMD EPYC), summing to 2.3 min.", "BoltzTraP2, band interpolation and search for valleys (10 atoms, 14 bands, 142 irreducible k-points): 8 s on 4 vCPUs (AMD EPYC).", "Together these used 2.8 vCPU-hours."]}}